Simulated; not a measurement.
{"formula": "TiTeS", "space_group": "P3m1", "property": "optical response and colour of a metal", "method": {"name": "r²SCAN+rVV10", "program": "dft", "known_error": "In our tests on 21 metals, its reflectance near 633 nm missed the measured one by 4 percentage points in the median, but by 19 to 28 in copper, TiN and AuAl₂, and in an earlier test by 38 in VN."}, "notes": ["The spectrum is that of independent particles, without local fields or spin–orbit coupling. The free electrons' damping isn't calculated, but taken as 0.1 eV. The transitions between bands are smeared by 0.1 eV, and their lifetimes, which would smooth peaks and dips, are left out.", "A reflectance is a flat surface's at normal incidence, and the colour is that of its mirror reflection in daylight. They and ε are means over polarisations. The film is free-standing and has that mean ε, and the sunlight is AM1.5G. The sphere is far smaller than the wavelength, and a value for a range is a mean over photon energy. The dip is the lowest clear local minimum from 390 to 750 nm, and its place is only rough.", "Local fields would change ε most for light polarised perpendicular to its layers.", "The lowest plasmon is taken as the first energy at which ε₁ rises through zero with an ε₂ under 2, or under 5 if that zero is sharp. The strongest peak of energy loss can lie far higher."], "structure": {"cell": {"a": 3.586, "c": 6.31}, "sites": [["Ti", "1a", 0, 0, 0], ["Te", "1b", "1/3", "2/3", 0.2959], ["S", "1c", "2/3", "1/3", 0.8064]], "relaxed_in": "r²SCAN+rVV10", "starting_structure": "a calculated one from the Materials Project"}, "values": {"unscreened_plasma_energy_of_free_electrons_eV": 1.68, "least_unscreened_plasma_energy_over_polarisations_eV": 0.56, "polarisation_of_plasmon_and_onset": "across c", "lowest_plasmon_eV": 5.85, "interband_onset_eV": 0.44, "reflectance_percent": {"450 nm": 35, "550 nm": 41, "633 nm": 37, "650 nm": 37}, "permittivity_at_633_nm": {"ε1": 5.9, "ε2": 8.7}, "dip_in_reflectance": {"wavelength_nm": 410, "reflectance_percent": 32}, "interband_ε2": {"0.5 eV": 3.7, "0.75 eV": 28, "1 eV": 29, "1.25 eV": 28, "1.5 eV": 11, "2 eV": 8.9, "3 eV": 7.2, "5 eV": 6.1}, "colour_CIELAB": {"L*": 70, "a*": -7, "b*": 5, "C*": 9}, "sunlight_absorbed_by_an_opaque_piece_percent": 55, "daylight_through_a_10_nm_film_percent": 38, "width_of_hyperbolic_range_eV": 0.0, "absorption_of_a_small_sphere_in_water_um2_per_um3": {"400 to 700 nm": 17, "700 to 1350 nm": 5.2}, "mean_interband_ε2_from_800_to_2500_nm": 23}, "ground_state": {"method": "r²SCAN+rVV10", "program": "dft", "energy_above_hull_meV_per_atom": 15, "magnetic_order": "none"}, "notes_on_the_results": {"notes": ["The free electrons' plasma energy is 1.68 eV (2.0 across c and 0.6 along c). The plasmon is given for light polarised across c, where the crystal conducts best. That polarisation's ε₁ first rises through zero at 0.31 eV, but with an ε₂ of 12 that is too damped to count as a plasmon. The lowest zero that is sharp, or has little loss, is the plasmon at 5.85 eV. By axis, the lowest plasmons are: 5.85 eV (a zero at 0.31 eV is too damped) across c and 5.05 eV (a zero at 0.14 eV is too damped) along c.", "Up to 8 eV, the mean ε₂ of the transitions between bands has local peaks of 31 at 1.1 eV, 12 at 2.3 eV and 13 at 4.6 eV. For light polarised across c, the ε₂ of the transitions between bands first reaches 1 at 0.44 eV. A clear window, in which it stays under 1 just above the plasmon, is looked for only where the plasmon lies under 5 eV.", "At 633 nm, depending on the polarisation, it reflects 38% across c and 35% along c, a contrast of 3 points.", "Between 0.5 and 5 eV, a small sphere of it in water absorbs with its most prominent peak at 1.76 eV, where its cross-section for each volume is 13 μm² per μm³ and ε is −0.94 + 10i for the polarisation that absorbs most. By 5 eV that cross-section has risen further, to 80. The sphere's plasmon needs ε₁ near −3.5 and a small ε₂.", "From 5.06 eV to 5.84 eV, ε₁ is negative for one polarisation and positive for another, and that is the widest of several such stretches. But to count as hyperbolic it has to be larger in size than ε₂ in both, and no such range is 0.05 eV wide. Within that stretch it comes nearest at 5.20 eV, where ε is −3.7 + 5.3i across c and 1.4 + 5.0i along c."]}, "run_times": {"this_property": ["r²SCAN+rVV10 single point with independent-particle optics (3 atoms, 1,029 k-points, 44 bands, k·p interpolation between the k-points): 14 s on 4 vCPUs (AMD EPYC)."]}}